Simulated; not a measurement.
{"formula": "SrCa3Si2", "space_group": "Pmc2_1", "property": "infrared spectrum", "method": {"name": "r²SCAN, from the harmonic vibrations at Γ and the Born charges", "program": "dft", "known_error": "In our tests of r²SCAN on 200 measured infrared and Raman lines of 41 crystals, half of the frequencies were within 1.6% and nine in ten within 7%, soft ones worst, but no intensity was compared with a measurement."}, "notes": ["By symmetry, the optical modes are 6A2, seen in Raman spectra alone; and 11A1 + 5B1 + 11B2, seen in both Raman and infrared spectra.", "Only a few kinds of bond are examined in naming a mode's motion, so it may also stretch others.", "The lines are at their harmonic, transverse frequencies. Stability away from Γ wasn't calculated. Intensities are areas, averaged over directions and for a mole of the formula as it's written. A relative one has the largest as 100, and is null where symmetry forbids the line. Brackets give the direction of the field that is absorbed. Only the main shares of the kinetic energy are given."], "caution": "Some of these results are doubtful; see the notes after them.", "values": {"infrared_active_lines": 27, "strongest_line_cm-1": 194, "its_intensity_km_per_mol": 929, "total_intensity_km_per_mol": 4172, "highest_polar_longitudinal_frequency_cm-1": 294, "lines": [{"frequency_cm-1": 81, "symmetry": "A1 (∥ c)", "relative_intensity": 3, "raman_active": true, "kinetic_energy": "Sr 76%, Ca 19%"}, {"frequency_cm-1": 82, "symmetry": "A2", "relative_intensity": null, "raman_active": true, "kinetic_energy": "Sr 79%"}, {"frequency_cm-1": 90, "symmetry": "B2 (∥ b)", "relative_intensity": 4, "raman_active": true, "kinetic_energy": "Ca 45%, Sr 45%"}, {"frequency_cm-1": 92, "symmetry": "B1 (∥ a)", "relative_intensity": 2, "raman_active": true, "kinetic_energy": "Ca 61%, Sr 34%"}, {"frequency_cm-1": 93, "symmetry": "A1 (∥ c)", "relative_intensity": 0, "raman_active": true, "kinetic_energy": "Sr 49%, Ca 43%"}, {"frequency_cm-1": 110, "symmetry": "B2 (∥ b)", "relative_intensity": 2, "raman_active": true, "kinetic_energy": "Ca 73%, Sr 25%"}, {"frequency_cm-1": 111, "symmetry": "A1 (∥ c)", "relative_intensity": 4, "raman_active": true, "kinetic_energy": "Ca 86%"}, {"frequency_cm-1": 111, "symmetry": "A2", "relative_intensity": null, "raman_active": true, "kinetic_energy": "Ca 55%, Si 27%, Sr 18%"}, {"frequency_cm-1": 124, "symmetry": "A2", "relative_intensity": null, "raman_active": true, "kinetic_energy": "Ca 84%, Si 16%"}, {"frequency_cm-1": 127, "symmetry": "B1 (∥ a)", "relative_intensity": 49, "raman_active": true, "kinetic_energy": "Ca 35%, Si 34%, Sr 31%"}, {"frequency_cm-1": 131, "symmetry": "B2 (∥ b)", "relative_intensity": 3, "raman_active": true, "kinetic_energy": "Sr 63%, Ca 26%"}, {"frequency_cm-1": 134, "symmetry": "A1 (∥ c)", "relative_intensity": 0, "raman_active": true, "kinetic_energy": "Ca 62%, Si 31%"}, {"frequency_cm-1": 140, "symmetry": "A1 (∥ c)", "relative_intensity": 25, "raman_active": true, "kinetic_energy": "Ca 76%, Si 15%"}, {"frequency_cm-1": 146, "symmetry": "A2", "relative_intensity": null, "raman_active": true, "kinetic_energy": "Ca 52%, Si 46%"}, {"frequency_cm-1": 161, "symmetry": "B2 (∥ b)", "relative_intensity": 15, "raman_active": true, "kinetic_energy": "Ca 79%, Si 17%"}, {"frequency_cm-1": 167, "symmetry": "B2 (∥ b)", "relative_intensity": 12, "raman_active": true, "kinetic_energy": "Ca 89%"}, {"frequency_cm-1": 173, "symmetry": "B1 (∥ a)", "relative_intensity": 8, "raman_active": true, "kinetic_energy": "Ca 52%, Si 48%"}, {"frequency_cm-1": 179, "symmetry": "B2 (∥ b)", "relative_intensity": 8, "raman_active": true, "kinetic_energy": "Ca 55%, Si 23%, Sr 23%"}, {"frequency_cm-1": 185, "symmetry": "A1 (∥ c)", "relative_intensity": 0, "raman_active": true, "kinetic_energy": "Ca 63%, Si 29%"}, {"frequency_cm-1": 188, "symmetry": "A1 (∥ c)", "relative_intensity": 6, "raman_active": true, "kinetic_energy": "Ca 69%, Si 27%"}, {"frequency_cm-1": 194, "symmetry": "A1 (∥ c)", "relative_intensity": 100, "raman_active": true, "kinetic_energy": "Si 59%, Ca 41%", "motion": "stretches Ca–Si"}, {"frequency_cm-1": 198, "symmetry": "B2 (∥ b)", "relative_intensity": 12, "raman_active": true, "kinetic_energy": "Si 54%, Ca 42%", "motion": "stretches Ca–Si"}, {"frequency_cm-1": 200, "symmetry": "A1 (∥ c)", "relative_intensity": 4, "raman_active": true, "kinetic_energy": "Si 56%, Ca 42%", "motion": "stretches Ca–Si"}, {"frequency_cm-1": 207, "symmetry": "B2 (∥ b)", "relative_intensity": 7, "raman_active": true, "kinetic_energy": "Ca 56%, Si 44%"}, {"frequency_cm-1": 221, "symmetry": "B2 (∥ b)", "relative_intensity": 2, "raman_active": true, "kinetic_energy": "Si 68%, Ca 32%", "motion": "stretches Ca–Si"}, {"frequency_cm-1": 228, "symmetry": "A2", "relative_intensity": null, "raman_active": true, "kinetic_energy": "Si 50%, Ca 49%", "motion": "stretches Ca–Si"}, {"frequency_cm-1": 230, "symmetry": "B1 (∥ a)", "relative_intensity": 94, "raman_active": true, "kinetic_energy": "Ca 51%, Si 49%", "motion": "stretches Ca–Si"}, {"frequency_cm-1": 233, "symmetry": "A2", "relative_intensity": null, "raman_active": true, "kinetic_energy": "Si 53%, Ca 47%", "motion": "stretches Ca–Si"}, {"frequency_cm-1": 234, "symmetry": "B1 (∥ a)", "relative_intensity": 0, "raman_active": true, "kinetic_energy": "Ca 56%, Si 43%", "motion": "stretches Ca–Si"}, {"frequency_cm-1": 236, "symmetry": "B2 (∥ b)", "relative_intensity": 56, "raman_active": true, "kinetic_energy": "Si 64%, Ca 35%", "motion": "stretches Ca–Si"}, {"frequency_cm-1": 242, "symmetry": "A1 (∥ c)", "relative_intensity": 0, "raman_active": true, "kinetic_energy": "Si 62%, Ca 38%", "motion": "stretches Ca–Si"}, {"frequency_cm-1": 261, "symmetry": "A1 (∥ c)", "relative_intensity": 5, "raman_active": true, "kinetic_energy": "Si 83%, Ca 16%", "motion": "stretches Ca–Si"}, {"frequency_cm-1": 263, "symmetry": "B2 (∥ b)", "relative_intensity": 25, "raman_active": true, "kinetic_energy": "Si 77%, Ca 22%", "motion": "stretches Ca–Si"}]}, "structure": {"cell": {"a": 4.876, "b": 9.045, "c": 7.881}, "sites": [["Sr", "2a", 0, 0.0704, 0], ["Ca", "2a", 0, 0.3294, 0.3695], ["Ca", "2b", 0.5, 0.1801, 0.6691], ["Ca", "2b", 0.5, 0.4265, 0.043], ["Si", "2a", 0, 0.357, 0.7565], ["Si", "2b", 0.5, 0.1485, 0.28]], "relaxed_in": "r²SCAN", "starting_structure": "a calculated one from the Alexandria database"}, "ground_state": {"method": "r²SCAN", "program": "dft", "energy_above_hull_meV_per_atom": 6, "magnetic_order": "none"}, "notes_on_the_results": {"notes": ["The second strongest line, at 230 cm⁻¹, is 94% as strong as the strongest, so a small error could make them change places.", "The Born charges, as means over directions and each element's atoms, are 2.17 for Sr, 1.89 for Ca and −3.93 for Si. A line's dipole needn't follow from the mean Born charges, since their principal values run from 1.56 to 2.38 for Ca.", "The remaining notes are on the crystal's structure and ground state.", "At its size, the gap in r²SCAN is typically 20 to 40% too narrow, by our tests, and can be under half the real one."]}, "run_times": {"this_property": ["r²SCAN DFPT Γ-point phonons, permittivity and Born charges with their ground state (12 atoms, 120 k-points, further k-points of its own for the field's response): 2.4 min on 16 vCPUs (AMD EPYC)."]}}